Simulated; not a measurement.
{"formula": "Sc4Ta2In3C3", "space_group": "C2/c", "property": "Bader charges", "method": {"name": "r²SCAN, with Bader's analysis of the density", "program": "our DFT code", "known_error": "In our tests on over 100 crystals, our DFT code's and VASP's mean charges of an element differed by 0.01 e in the median, and by about 0.3 e at most, in perchlorates, where our DFT code's match a calculation with all the electrons."}, "notes": ["A Bader charge is not an oxidation state: in a salt it's usually smaller, and in an alloy it also counts how the atoms share the space.", "Our own script averages the atoms' charges, and gives any maximum of the density on a bond between two like atoms of a non-metal or metalloid to those atoms.", "Electrons between the atoms, as in an electride, count as an atom's unless the density has a maximum there.", "The values leave out spin–orbit coupling."], "structure": {"cell": {"a": 9.867, "b": 5.708, "c": 15.086, "beta": 103.02}, "sites": [["Sc", "8f", 0.1125, 0.0724, 0.0853], ["Sc", "8f", 0.2153, 0.0899, 0.4147], ["Ta", "8f", 0.0632, 0.4118, 0.9263], ["In", "4e", 0, 0.8919, 0.25], ["In", "8f", 0.1536, 0.4298, 0.2477], ["C", "4c", 0.25, 0.25, 0], ["C", "8f", 0.0776, 0.2672, 0.5]], "relaxed_in": "r²SCAN", "starting_structure": "a calculated one from the Open Quantum Materials Database"}, "values": {"mean_charges_e": {"Sc": 1.59, "Ta": 1.32, "In": -0.88, "C": -2.12}, "mean_basin_volumes_Å3": {"Sc": 10.9, "Ta": 16.1, "In": 28.8, "C": 15.0}}, "ground_state": {"method": "r²SCAN", "program": "our DFT code", "energy_above_hull_meV_per_atom": 19, "magnetic_order": "none"}, "run_times": {"this_property": ["Our DFT code, r²SCAN single point with Bader charges (24 atoms, 225 k-points): 40 s on 16 vCPUs (Intel Xeon)."]}}